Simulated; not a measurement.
{"formula": "MgPd3Pt2", "space_group": "P2_1/m", "property": "Bader charges", "method": {"name": "r²SCAN, with Bader's analysis of the density", "program": "our DFT code", "known_error": "In our tests on over 100 crystals, our DFT code's and VASP's mean charges of an element differed by 0.01 e in the median, and by about 0.3 e at most, in perchlorates, where our DFT code's match a calculation with all the electrons."}, "notes": ["Sites are numbered by element in the order of the structure's list, and are given only where an element's atoms differ by 0.05 e or more.", "A Bader charge is not an oxidation state: in a salt it's usually smaller, and in an alloy it also counts how the atoms share the space.", "Our own script averages the atoms' charges, and gives any maximum of the density on a bond between two like atoms of a non-metal or metalloid to those atoms.", "Electrons between the atoms, as in an electride, count as an atom's unless the density has a maximum there.", "The values leave out spin–orbit coupling."], "structure": {"cell": {"a": 5.507, "b": 2.791, "c": 11.799, "beta": 90.53}, "sites": [["Mg", "2e", 0.1272, 0.25, 0.2499], ["Pd", "2e", 0.1249, 0.25, 0.918], ["Pd", "2e", 0.6238, 0.25, 0.5868], ["Pd", "2e", 0.6324, 0.25, 0.251], ["Pt", "2e", 0.122, 0.25, 0.5832], ["Pt", "2e", 0.6252, 0.25, 0.9111]], "relaxed_in": "r²SCAN", "starting_structure": "a calculated one from the Alexandria database"}, "values": {"mean_charges_e": {"Mg": 1.62, "Pd": -0.2, "Pt": -0.51}, "charges_of_unlike_sites_e": {"Pd1": -0.21, "Pd2": -0.24, "Pd3": -0.15, "Pt1": -0.48, "Pt2": -0.54}, "mean_basin_volumes_Å3": {"Mg": 5.2, "Pd": 16.1, "Pt": 18.6}}, "ground_state": {"method": "r²SCAN", "program": "our DFT code", "energy_above_hull_meV_per_atom": 49, "magnetic_order": "none"}, "run_times": {"this_property": ["Our DFT code, r²SCAN single point with Bader charges (12 atoms, 468 k-points): 27 s on 16 vCPUs (Intel Xeon)."]}}